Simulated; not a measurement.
{"formula": "Sb2OF8", "space_group": "P2/c", "property": "Mössbauer parameters", "of": {"nucleus": "121Sb"}, "method": {"name": "r²SCAN+rVV10", "program": "dft", "known_error": "In our tests its isomer shifts missed 16 measured ones by 0.5 mm/s on average, and its quadrupole couplings missed 83 measured ones of various elements, three of them Sb's, by 10% in the median."}, "notes": ["The parameters are for atoms at rest. Velocities are for the γ ray of 37.13 keV. The coupling is eQVzz, for the ground level's tabulated quadrupole moment Q of −543 mb (Stone, IAEA, INDC(NDS)-0833, 2021). A site's number counts its element's sites in the structure's order.", "The isomer shift is against InSb, from the density at the nucleus by a straight line that is fitted to the measured shifts of 16 sites. In our tests that line put InSb itself at +0.47 mm/s, and not at zero. How well it ranks similar crystals hasn't been tested.", "Spin–orbit coupling is left out, which can move the gradients at and beside Sb. In our tests it moved some heavy elements' by next to nothing, and Bi's in Bi₂Se₃ by over half.", "Where the asymmetry is near 1, the signs and Vzz's axis say little.", "The remaining notes are on the crystal's structure and ground state.", "The gap of a halide in r²SCAN+rVV10 is typically 25 to 35% too narrow, by our tests."], "caution": "The crystal's structure or ground state is in some doubt; see the notes after the results.", "structure": {"cell": {"a": 8.007, "b": 4.954, "c": 15.787, "beta": 106.1}, "sites": [["Sb", "4g", 0.0156, 0.0565, 0.154], ["Sb", "4g", 0.4174, 0.2582, 0.625], ["O", "4g", 0.1901, 0.0889, 0.6142], ["F", "2e", 0, 0.7731, 0.25], ["F", "2f", 0.5, 0.9056, 0.25], ["F", "4g", -0.0046, 0.4055, 0.1112], ["F", "4g", 0.1726, 0.0879, 0.928], ["F", "4g", 0.156, 0.185, 0.275], ["F", "4g", 0.3335, 0.4057, 0.5131], ["F", "4g", 0.3447, 0.552, 0.6811], ["F", "4g", 0.3567, 0.3942, 0.8488], ["F", "4g", 0.4914, 0.0682, 0.0892]], "relaxed_in": "r²SCAN+rVV10", "starting_structure": "a calculated one from the Materials Project"}, "values": {"sites": {"Sb1": {"isomer_shift_mm_per_s": 8.53, "quadrupole_coupling_mm_per_s": -6.1, "Vzz_1e21_V_per_m2": 13.9, "asymmetry": 0.83, "Vzz_axis": "at 65° to its shortest bond (to O)"}, "Sb2": {"isomer_shift_mm_per_s": 9.65, "quadrupole_coupling_mm_per_s": -4.31, "Vzz_1e21_V_per_m2": 9.82, "asymmetry": 0.71, "Vzz_axis": "at 17° to its shortest bond (to F)"}}, "mean_isomer_shift_mm_per_s": 9.09}, "ground_state": {"method": "r²SCAN+rVV10", "program": "dft", "energy_above_hull_meV_per_atom": 60, "magnetic_order": "none"}, "notes_on_the_results": {"notes": ["By Löwdin's projections, Sb1's valence shell holds 0.93 s and 1.51 p electrons, of which the p orbital along the axis of Vzz holds 0.50 electrons, and the two across it 0.51 each on average; Sb2's valence shell holds 0.89 s and 1.49 p electrons, of which the p orbital along the axis of Vzz holds 0.49 electrons, and the two across it 0.50 each on average. These counts move charge from anions to cations, so they compare only between sites with like neighbours, and to about 0.03 electron. In our tests an imbalance of under 0.2 electron followed the gradient poorly. In a few test crystals an s electron was worth about −19 mm/s of shift, and a p electron +1.", "The remaining notes are on the crystal's structure and ground state.", "The crystal's relaxation moved far from the starting structure."]}, "run_times": {"this_property": ["r²SCAN+rVV10 single point with electric field gradients (44 atoms, 64 k-points): 21 s on 16 vCPUs (AMD EPYC).", "r²SCAN+rVV10 single point (44 atoms, 64 k-points): 78 s on 16 vCPUs (Intel Xeon).", "Together these used 26 vCPU-minutes."]}}